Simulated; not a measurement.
{"formula": "CaAgBi", "space_group": "P6_3/mmc", "property": "phonon-limited electrical resistivity", "method": {"name": "An attempt at harmonic phonons and their coupling to the electrons by linear response in PBEsol, with spin–orbit coupling", "program": "dft", "known_error": "In our tests on 16 heavy metals it gave 0.6 to 1.3 times the measured resistivities, and typically 0.85 times."}, "notes": ["The second relaxation and the linear response have no dispersion forces.", "The second relaxation has no spin–orbit coupling.", "It's in PBEsol since we don't run r²SCAN's linear response with spin–orbit coupling.", "The remaining notes are on the crystal's structure and ground state.", "A real form can lie above another if it is made at high pressure or temperature. DFT can also misrank two forms, as r²SCAN puts rutile above anatase, and hcp Co above bcc."], "caution": "The crystal's structure or ground state is in some doubt; see the notes after the results.", "values": {"resistivity_300K_microohm_cm": null}, "structure": {"cell": {"a": 4.82, "c": 7.96}, "sites": [["Ca", "2a", 0, 0, 0], ["Ag", "2c", "1/3", "2/3", 0.25], ["Bi", "2d", "1/3", "2/3", 0.75]], "relaxed_in": "r²SCAN+rVV10", "starting_structure": "a calculated one from the Materials Project"}, "ground_state": {"method": "r²SCAN+rVV10", "program": "dft", "energy_above_hull_meV_per_atom": 44, "magnetic_order": "none"}, "notes_on_the_results": {"notes": ["No value is given. In PBEsol it has an imaginary harmonic phonon, of 7.8i meV at Γ. The crystal may distort, or be held by its atoms' own motion, or the functional may be wrong. In that phonon, Ag has 78% of the atoms' mean square displacement and Bi 22%. That displacement is 100% along c. Of the mean square motion between Ag and its nearest neighbours (Bi), nearly all is across the bonds. For the linear response, the crystal was first relaxed again in PBEsol, where its volume is 1.9% smaller.", "The remaining notes are on the crystal's structure and ground state.", "The crystal lies 44 meV per atom above another structure of this formula, one from the Materials Project in space group P6_3mc.", "The ground state's bands, in r²SCAN+rVV10, touch or overlap only slightly, and that functional can close a real gap.", "Spin–orbit coupling takes the ground state's density of states at the Fermi level from 0.04 to 0.08 per eV per atom."]}, "run_times": {"this_property": ["PBEsol single point, 2 runs (6 atoms): 4 s (75 k-points) and 11 s (700 k-points) on 4 vCPUs (AMD EPYC).", "PBEsol relaxation (6 atoms, 320 k-points, 5 steps): 11 s on 4 vCPUs (AMD EPYC).", "PBEsol+SOC DFPT electron–phonon coupling with its ground state, Boltzmann resistivity and Eliashberg equations, stopped early after an imaginary phonon (6 atoms, 144 k-points, 18-point q-mesh): 2.5 min on 60 vCPUs (Intel Xeon).", "Together these used 2.6 vCPU-hours."]}}